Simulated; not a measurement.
{"formula": "Mg2MoNi9", "space_group": "R3m", "property": "magnetocrystalline anisotropy and orbital moments", "method": {"name": "r²SCAN with spin–orbit coupling, in the projected form, by second variation, summed by tetrahedra, without the spins' canting", "program": "dft", "known_error": "On 20 ferromagnetic metals in our tests, given their measured structures and orders, it had the measured easy direction for 16 and the anisotropy constant within a factor of two for 10, but another order can reverse its sign. r²SCAN has no unique form for spins that can tilt. On 60 random magnets with small cells, in the DFT code but with smearing, older PAW data and coarser k-meshes, the spin–orbit part in its multicollinear form, which we trust less, differed from the projected form's by a median of 21%, and had the other sign for 6."}, "notes": ["The anisotropy is for 0 K, and includes the dipolar energy. We haven't tested the orbital moments against measurements."], "caution": "Some of these results are doubtful; see the notes after them.", "values": {"anisotropy_constant_MJ_per_m3": 0.043, "anisotropy_energy_meV_per_magnetic_atom": 0.0037, "easy_axis": "c", "direction_is_clear_of_the_k_point_error": false, "spin_magnetisation_T": 0.13, "orbital_moments_μB": {"spins along c": {"Mo": 0.003, "Ni1": 0.007, "Ni2": 0.022, "Ni3": 0.017}, "spins along a": {"Mo": 0.0, "Ni1": 0.013, "Ni2": 0.016, "Ni3": 0.014}}}, "structure": {"cell": {"a": 5.098, "c": 18.604}, "sites": [["Mg", "3a", 0, 0, 0], ["Mg", "3a", 0, 0, 0.2209], ["Mo", "3a", 0, 0, 0.4401], ["Ni", "9b", 0.1578, 0.8422, 0.7767], ["Ni", "9b", 0.1637, 0.8363, 0.5519], ["Ni", "9b", 0.1734, 0.8266, 0.3325]], "relaxed_in": "r²SCAN", "starting_structure": "a calculated one, made by putting other elements into a structure from the Materials Project or the Crystallography Open Database and relaxing it with the learned potential PET-OMat"}, "ground_state": {"method": "r²SCAN", "program": "dft", "energy_above_hull_meV_per_atom": 51, "magnetic_order": "ferrimagnetic"}, "notes_on_the_results": {"notes": ["In the calculated order, spins are parallel out to 2.50 Å, and opposed in all of the Mo–Ni3 pairs at 2.52 Å and in all of the Mo–Ni2 pairs at 2.53 Å. An element's sites are numbered as they come in the structure. The real crystal's pattern can be another.", "Spin–orbit coupling is added to the collinear state by second variation. In r²SCAN the spin moments within atomic spheres are Mo −0.15, Ni1 0.19, Ni2 0.27, Ni3 0.24 μB. The magnetic atoms are taken to be those of Mo, Ni1, Ni2 and Ni3.", "The easy axis comes out as c. Spins at right angles to it, along a, cost 0.0037 meV per magnetic atom more, so K = 0.043 MJ/m³, to within about 0.043 from the k-points and how they are summed. K is too near its error, so which direction is easier isn't settled.", "In meV per magnetic atom, the energy along a less that along c is made of −0.0022 from spin–orbit coupling in second variation with smearing, +0.0059 from removing the smearing and +0.0000 from the dipolar fields between the atoms (without a sample's shape). Half the change in each element's spin–orbit energy is Mg +0.0000, Mo −0.0010, Ni −0.0011. That splits what two elements cause together equally between them, and would add up to the first part if second order were exact. The shares leave out what removing the smearing adds, so they are at best a rough guide to which element causes the anisotropy.", "Orbital moments are means over a site's atoms, projected on orthogonalised (Löwdin) atomic orbitals, in second variation, and positive where parallel to the atom's spin.", "The anisotropy field 2|K|/M would be 0.81 T and the hardness 1.74, but no field, magnetic hardness or energy product is given as a value, since K's sign isn't settled.", "The dipolar part is summed over the spin density of the run without spin–orbit coupling. It leaves out each atom's field on itself, taking an atom to be all the points that lie nearest to it.", "In its projected form, r²SCAN sees the spin density only along the direction that is being tested, so a tilt of the spins away from that direction has no exchange field. Symmetry lets the spins cant when they lie along some of these directions. The projected form leaves out the energy of that canting, which can exceed the whole anisotropy, and reverse its sign.", "The finest k-mesh has 2,560 points. The directions' energies are summed on it by tetrahedra, which have no smearing but converge more slowly with the k-mesh. The density, the spin and orbital moments and the elements' shares have a Gaussian smearing of 0.1 eV. The PAW data and the cutoff, of 528 eV, are the defaults of the DFT code.", "The remaining notes are on the crystal's structure and ground state.", "DFT often gives a metal weak moments that the real one lacks, so this one's may not be real."]}, "run_times": {"this_property": ["r²SCAN single point (12 atoms, 320 k-points, spin-polarised): 28 s on 4 vCPUs (Intel Xeon).", "NumPy and SciPy, dipolar sum over the spin density: 4 s on 4 vCPUs (Intel Xeon).", "r²SCAN single point with force-theorem magnetic anisotropy, continued from the converged state (12 atoms, 320 k-points, 2,560-point k-mesh for the non-self-consistent bands, spin-polarised): 5.5 min on 4 vCPUs (Intel Xeon).", "Together these used 24 vCPU-minutes."]}}